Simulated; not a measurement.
{"formula": "Sc2(CN2)3", "space_group": "R-3c", "property": "point defect", "of": {"defect": "Mn on Sc's site"}, "method": {"name": "r²SCAN supercell at one k-point, searched from several starting structures in PBEsol, relaxed in VASP, given its energies by single points in our DFT code, corrected for its size, and set against HSE06's band edges", "program": "VASP 6.6.1 for the supercells' structures, with our DFT code for their energies, our DFT code for the band edges and the permittivity, and pydefect 0.10.1 for the correction", "known_error": "Twenty-nine levels of Ti to Cu, nearly all in tetrahedral semiconductors, were 0.2 eV from measured ones on average, but both in gaps of over 3.5 eV were 0.8 too high; formation energies were 0.5 eV off for Schottky and Frenkel pairs, nearly all in halides, and a like calculation of neutral oxygen vacancies was 0.8 eV off. All those tests but the oxygen vacancies' had VASP's energies for the supercells, and not our DFT code's. The cells weren't relaxed again in our DFT code, which would usually change the energies only slightly. A capture's relaxation and emission peak are more sensitive to that."}, "notes": ["Charges from +4 to −2 were calculated, in a supercell of 66 atoms whose images lie 10.2 Å apart. There, at one mean-value k-point, away from Γ, VASP relaxed 39 defect structures with PBEsol, and then, with r²SCAN, the best at each charge that the defect held. A relaxation stops, often at its first step in the second functional, once it is predicted to gain under 4 meV more in the first or 8 meV in the second, and that gain is counted. One that runs out of steps may have up to 50 meV left. The size correction (after Kumagai and Oba) uses a static permittivity of 7.6 to 18.4 by axis.", "Where Mn has a partly filled d or f shell, its levels are less sure, since r²SCAN misplaces such a shell.", "The remaining notes are on the crystal's structure and ground state.", "The gap in r²SCAN is typically 20 to 30% too narrow, by our tests."], "caution": "Some of these results are doubtful; see the notes after them.", "values": {"host_band_gap_eV": 4.67, "stable_charges": [1, 0, -1], "transition_levels": [{"charges": "+1/0", "above_valence_band_eV": 1.54, "below_conduction_band_eV": 3.13}, {"charges": "0/-1", "above_valence_band_eV": 2.08, "below_conduction_band_eV": 2.59}], "formation_energy_with_fermi_level_at_valence_band_top_eV": {"+1": -0.26, "0": 1.28, "-1": 3.36}, "formation_energy_with_fermi_level_in_mid_gap_eV": 1.02, "growth_for_these_energies": {"chemical_potentials_from_elements_at_0_K_eV": {"Mn": -0.98, "Sc": -4.16}, "in_equilibrium_with": ["elemental C", "solid ScN from the Materials Project", "solid MnN from the Materials Project"]}, "unpaired_electrons": {"+1": 3, "0": 4, "-1": 5}, "capture_of_a_carrier": {"charge_before": 0, "captures": "electron", "zero_phonon_line_eV": 2.59, "relaxation_energy_eV": 0.95, "mean_phonon_energy_meV": 81, "huang_rhys_factor": null, "classical_barrier_to_nonradiative_capture_eV": null, "emission_peak_if_radiative_eV": 1.64, "emission_width_at_300_K_eV": 0.68}}, "structure": {"cell": {"a": 5.958, "c": 28.96}, "sites": [["Sc", "12c", 0, 0, 0.1649], ["C", "18e", 0.3026, 0, 0.25], ["N", "36f", 0.0011, 0.4021, 0.957]], "relaxed_in": "r²SCAN", "starting_structure": "a calculated one from the Materials Project"}, "ground_state": {"method": "r²SCAN", "program": "our DFT code", "energy_above_hull_meV_per_atom": 0, "magnetic_order": "none"}, "notes_on_the_results": {"notes": ["Aligned by the mean electrostatic potential, HSE06's valence-band top lies 0.46 eV below r²SCAN's, and its conduction-band bottom 0.50 eV above r²SCAN's, whose gap is 3.71 eV with the supercell's settings. Unless it is said below, a deep level stays put while those edges move, so its depth changes by that edge's shift.", "The formation energies and levels are from single points in our DFT code with r²SCAN, at the same k-point, on the structures that VASP relaxed: the perfect cell's and the defect's at charges of +4, +1, 0 and −1. The elements' energies are our DFT code's too, as the chemical potentials are. The structures, the spins, the orbitals that decide which states count and the relaxation that follows a capture are VASP's. So are r²SCAN's own gap and band edges above, and the energy by which the perfect crystal traps a carrier, which therefore compares only roughly with the energies here. Any other structure's energy is VASP's, plus the two codes' difference at the nearest of those charges.", "At a charge of +1, with three unpaired electrons and 90% of the atoms' spin on one Mn, it has 6 N at 1.99 to 2.04 Å, where Sc had 6 N at 2.18 to 2.23 Å. At a charge of 0, with four unpaired electrons and 92% of the atoms' spin on one Mn, it has 6 N at 2.01 to 2.34 Å, where Sc had 6 N at 2.18 to 2.23 Å. At a charge of −1, with five unpaired electrons and 95% of the atoms' spin on one Mn, it has 6 N at 2.18 to 2.27 Å, where Sc had 6 N at 2.18 to 2.23 Å.", "By these energies the crystal can't form from N₂ at 1000 K and 1 bar (−1.03 eV for N), so the growth that needs the least of that gas is taken, whether or not it is the best.", "At a charge of 0 the defect can capture an electron from the conduction-band bottom, which frees 2.59 eV. The atoms then move, by 2.2 amu^½ Å in mass-weighted distance, and give 0.95 eV to phonons, so the emission peaks at 1.64 eV. Of that relaxation, 0.27 eV is the correction for the cell's size, mostly for the ions' polarisation beyond it. The motion and its forces are only those within the cell. By the forces that set off that motion, the phonons' mean energy is 81 meV. That makes the band 0.65 eV wide at half its height in the cold, and 0.68 eV at 300 K. The classical barrier to capture and the Huang–Rhys factor are too sensitive to the small forces that were left on the initial structure to be given. Any error in HSE06's gap passes into these energies. Stiff modes rule the phonons' mean energy, so a Huang–Rhys factor made from it would be a lower bound. This isn't the light of a transition within Mn's own d or f shells, which wasn't calculated. The electron is taken from its band's edge, though by this method it first traps itself in this crystal, by 0.16 eV, which would lower the zero-phonon line by as much. In our tests in GaN, this method's emission peaks were 0.15 to 0.9 eV too low.", "These numbers aren't settled, and are only for information. With the Fermi level at the valence-band top, the formation energy came out at 2.29 eV at a charge of +4.", "With the Fermi level less than 0.26 eV above the valence-band top, or less than 1.31 eV below the conduction-band bottom, its energy is below zero, so it would form until it had pushed the Fermi level back.", "Only the nearest neighbours are listed, so longer bonds may be left out. HSE06 often makes so wide a gap too narrow, by a few tenths of an eV or, in the widest, by over 2 eV, so levels may lie further from one edge or both than is given, and one just inside the true gap may be missed. The edges' error also passes into the formation energies of charged states, and of those with a shallow or localised carrier."]}, "run_times": {"this_property": ["Our DFT code, r²SCAN single point, 6 runs: from 6 s (22 atoms, 32 k-points) to 64 s (66 atoms, 1 k-point, spin-polarised, charged cell) on 4 vCPUs, summing to 4.2 min.", "Our DFT code, HSE06 single point with band energies (22 atoms, 25 k-points, bands at 6 k-points): 93 s on 16 vCPUs (AMD EPYC).", "Our DFT code, r²SCAN single point with band energies (22 atoms, 64 k-points, bands at 4 k-points): 9 s on 4 vCPUs (AMD EPYC).", "Our DFT code, r²SCAN DFPT Γ-point phonons, permittivity and Born charges with their ground state (22 atoms, 32 k-points, further k-points of its own for the field's response): 82 s on 4 vCPUs (Intel Xeon 6975P-C).", "pydefect, finite-size charge corrections, 43 runs: 2 to 4 s each on 4 vCPUs (AMD EPYC), summing to 1.8 min.", "Its runs, timed or not, include those on the perfect crystal, and any on an element, but not those behind its hull of competing phases."]}}